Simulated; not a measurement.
{"formula": "SrCaSb", "space_group": "I4/mmm", "property": "band gap under pressure", "method": {"name": "r²SCAN+rVV10, from cells of slightly less and more volume with the shape and atoms relaxed, at 0 K", "program": "dft", "known_error": "In our tests of r²SCAN on nine mostly stiff crystals without moments, the gap's dE/d ln V was on average 1.0 eV from the measured one and its dE/dP 7 meV per GPa, though a soft crystal's error per GPa can be many times that."}, "notes": ["The slopes leave out spin–orbit coupling, which can change them."], "caution": "The crystal's structure or ground state is in some doubt; see the notes after the results.", "structure": {"cell": {"a": 4.866, "c": 17.274}, "sites": [["Sr", "4e", 0, 0, 0.1744], ["Ca", "4c", 0, 0.5, 0], ["Sb", "4e", 0, 0, 0.3692]], "relaxed_in": "r²SCAN+rVV10", "starting_structure": "a calculated one from the Alexandria database"}, "values": {"gap_slope_with_pressure_meV_per_GPa": -71.9, "gap_slope_with_log_volume_eV": 2.61, "least_direct_gap_slope_with_log_volume_eV": 1.74, "hydrostatic_bulk_modulus_GPa": 36.3}, "ground_state": {"method": "r²SCAN+rVV10", "program": "dft", "energy_above_hull_meV_per_atom": 0, "band_gap_eV": 0.31, "band_gap_with_spin_orbit_eV": 0.31, "magnetic_order": "none"}, "notes_on_the_results": {"notes": ["With 1% less and more volume (steps of 0.01 in ln V), and the shape and atoms relaxed, the pressure changes by +0.37 and −0.36 GPa, which is a bulk modulus of 36.3 GPa. Each 1% of volume changes a by 0.36% and c by 0.28%.", "The r²SCAN+rVV10 gap changes by −26 meV when squeezed and by +26 meV when stretched, so dE/d ln V is 2.61 eV and dE/dP is −71.9 meV per GPa.", "The least direct gap changes by −18 meV when squeezed and by +17 meV when stretched, so its dE/d ln V is 1.74 eV and its dE/dP is −48.1 meV per GPa.", "The remaining notes are on the crystal's structure and ground state.", "In r²SCAN+rVV10, a gap as narrow as this crystal's is often half the real one, or less."]}, "run_times": {"this_property": ["r²SCAN+rVV10 relaxation in a fixed cell, 5 runs (6 atoms, 243 k-points): from 5 s (1 step) to 9 s (3 steps) on 16 vCPUs (AMD EPYC), summing to 36 s.", "r²SCAN+rVV10 single point with band energies, 3 runs (6 atoms, 147 k-points, bands at 29 k-points): 17 to 19 s each on 4 vCPUs (AMD EPYC), summing to 54 s.", "Together these used 13 vCPU-minutes."]}}